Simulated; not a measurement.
{"formula": "NH4SnBr3", "space_group": "R3", "property": "spin–orbit splittings at the band edges", "method": {"name": "r²SCAN with spin–orbit coupling", "program": "our DFT code", "known_error": "In our tests on 11 semiconductors with no atom heavier than tellurium, r²SCAN's split-off energies were typically 5% under the measured ones (in Carrier and Wei, arXiv:cond-mat/0403409), while its gaps are usually too narrow, and its spin splittings have had only one test against measurement (Sakano et al., arXiv:1205.3005)."}, "notes": ["The bands, and so the gap, were made self-consistent with spin–orbit coupling, with no atom moved.", "Coordinates of k are in the reciprocal axes of the conventional cell.", "The remaining notes are on the crystal's structure and ground state.", "With spin–orbit coupling a gap in r²SCAN+rVV10 is usually too narrow, so it needn't be nearer the real one than the gap without."], "caution": "The crystal's structure or ground state is in some doubt; see the notes after the results.", "structure": {"cell": {"a": 7.696, "c": 11.524}, "sites": [["N", "3a", 0, 0, 0], ["H", "3a", 0, 0, 0.089], ["H", "9b", 0.1308, 0.0086, 0.9707], ["Sn", "3a", 0, 0, 0.4455], ["Br", "9b", 0.0004, 0.429, 0.9102]], "relaxed_in": "r²SCAN+rVV10", "starting_structure": "a calculated one from the Open Quantum Materials Database"}, "values": {"r²SCAN_gap_without_the_coupling_eV": 1.78, "r²SCAN_gap_with_the_coupling_eV": 1.58, "valence_top_at": "zone-boundary point k = (0, 0, 1.5)", "conduction_bottom_at": "near k = (0, 0, 1.2)", "valence_spin_splitting_meV": 0, "valence_spin_splitting_coefficient_α_eV_Å": 0.26, "conduction_spin_splitting_meV": 320}, "ground_state": {"method": "r²SCAN+rVV10", "program": "our DFT code", "energy_above_hull_meV_per_atom": 33, "magnetic_order": "none"}, "repeats": [{"of": "a study of the band edges with spin–orbit coupling", "report": ["VASP calculated the crystal again in r²SCAN with spin–orbit coupling, self-consistently and with no atom moved. VASP's levels were taken at the k-points of our DFT code's edges. The bands without the coupling are our DFT code's, and so is the finding of which levels have opposed spins.", "Band gap with the coupling: 1.60 eV, indirect, from the zone-boundary point k = (0, 0, 1.5) to a point near k = (0, 0, 1.2). Here k is in the reciprocal axes of the conventional cell.", "Without the coupling, neither edge is a threefold level that lies clear of the other bands, so no split-off energy is given.", "Spins at the valence edge: the band's two branches lie within 1 meV of each other. Near the zone-boundary point k = (0, 0, 1.5) they part by 2αk, with a linear coefficient α of 0.27 eV Å along [0 0 1] and 0.14 across it.", "Spins at the conduction edge: the band's two branches lie 315 meV apart. The edge lies 0.163 Å⁻¹ from the zone-boundary point k = (0, 0, 1.5), where time reversal makes them meet, and 229 meV lower than the band there. The mean of the two branches is lower at the edge too, and without the coupling the edge already lies 0.17 Å⁻¹ from that point. So it has been moved by something besides the splitting, and no linear coefficient describes it. Close to that point the band's branches part by 2αk, with α of 2.39 eV Å along [0 0 1] and 1.48 across it, which doesn't count as the edge's."]}], "notes_on_the_results": {"notes": ["Without the coupling, neither edge is a threefold level that lies clear of the other bands, so no split-off energy is given.", "Spins at the valence edge: the band's two branches lie within 1 meV of each other. Near the zone-boundary point k = (0, 0, 1.5) they part by 2αk, with a linear coefficient α of 0.26 eV Å along [0 0 1] and 0.15 across it. The spins mix Rashba's pattern with a radial one. Their component along any one axis makes up at most 61% of their squared length, with each direction of k weighted by its splitting squared. Rashba's pattern makes up 26% of the spins' squared length, with the same weights.", "Spins at the conduction edge: the band's two branches lie 322 meV apart. The edge lies 0.163 Å⁻¹ from the zone-boundary point k = (0, 0, 1.5), where time reversal makes them meet, and 228 meV lower than the band there. The mean of the two branches is lower at the edge too, and without the coupling the edge already lies 0.17 Å⁻¹ from that point. So it has been moved by something besides the splitting, and no linear coefficient describes it. Close to that point the band's branches part by 2αk, with α of 2.41 eV Å along [0 0 1] and 1.47 across it, which doesn't count as the edge's.", "The remaining notes are on the crystal's structure and ground state.", "In our tests on crystals of molecules, so narrow a gap in r²SCAN+rVV10 was typically 25 to 40% narrower than HSE06's, which may itself be too narrow."]}, "run_times": {"this_property": ["Our DFT code, r²SCAN single point, 2 runs (9 atoms): 7 s (50 k-points) and 11 s (200 k-points) on 4 vCPUs (Intel Xeon).", "Our DFT code, r²SCAN single point with band energies, 4 runs (9 atoms, 50 k-points): from 9 s (bands at 22 k-points) to 19 s (bands at 81 k-points) on 4 vCPUs (Intel Xeon), summing to 51 s.", "Our DFT code, r²SCAN+SOC single point with band energies (9 atoms, 50 k-points, with a search for the band edges over many further k-points): 11 s on 16 vCPUs (Intel Xeon).", "Together these used 7.5 vCPU-minutes."]}}